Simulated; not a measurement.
{"formula": "Sr5Pt2Sn", "space_group": "I4/mcm", "property": "Mössbauer parameters", "of": {"nucleus": "119Sn"}, "method": {"name": "r²SCAN", "program": "dft", "known_error": "In our tests its isomer shifts missed 27 measured ones by 0.12 mm/s on average, and its splittings were typically a quarter off, and too large for tin(II)."}, "notes": ["The parameters are for atoms at rest. Velocities are for the γ ray of 23.87 keV. The splitting has the sign of eQVzz, for the excited level's tabulated quadrupole moment Q of −132 mb (Stone, IAEA, INDC(NDS)-0833, 2021).", "The isomer shift is against CaSnO₃ or SnO₂, from the density at the nucleus by a straight line that is fitted to the measured shifts of 27 sites. How well it ranks similar crystals hasn't been tested.", "Spin–orbit coupling is left out, which can move the gradients at and beside Pt and Sn. In our tests it moved some heavy elements' by next to nothing, and Bi's in Bi₂Se₃ by over half."], "structure": {"cell": {"a": 8.253, "c": 15.346}, "sites": [["Sr", "4c", 0, 0, 0], ["Sr", "16l", 0.1725, 0.6725, 0.1343], ["Pt", "8h", 0.3807, 0.8807, 0], ["Sn", "4a", 0, 0, 0.25]], "relaxed_in": "r²SCAN", "starting_structure": "a calculated one from the Alexandria database"}, "values": {"sites": {"Sn": {"isomer_shift_mm_per_s": 1.93, "quadrupole_splitting_mm_per_s": 0.01}}}, "ground_state": {"method": "r²SCAN", "program": "dft", "energy_above_hull_meV_per_atom": 0, "magnetic_order": "none"}, "notes_on_the_results": {"notes": ["At Sn, a coarser mesh of k-points changes the quadrupole splitting by 0.01 mm/s.", "So its gradient, in 10²¹ V/m², isn't given as a value: Vzz = −0.082 along c (towards a neighbouring Sr) and η = 0.", "By Löwdin's projections, Sn's valence shell holds 1.35 s and 3.29 p electrons, of which the p orbital along the axis of Vzz holds 1.09 electrons, and the two across it 1.10 each on average. These counts move charge from anions to cations, so they compare only between sites with like neighbours, and to about 0.03 electron. In our tests an imbalance of under 0.2 electron followed the gradient poorly. In a few test crystals an s electron was worth about +3.6 mm/s of shift, and a p electron −0.4."]}, "run_times": {"this_property": ["r²SCAN single point with electric field gradients, 2 runs (16 atoms): 14 s (200 k-points) and 17 s (432 k-points) on 16 vCPUs (AMD EPYC).", "r²SCAN single point (16 atoms, 200 k-points): 20 s on 16 vCPUs (AMD EPYC).", "Together these used 14 vCPU-minutes."]}}